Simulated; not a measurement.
{"fragment": "CH3CH2CH2", "formula": "C3H7", "face": "TiSi(210)", "about": "Part of a network of reactions for the thermal atomic layer deposition of TiSi on itself. The slab was cut from the crystal at rev-vdW-DF2's lattice (a = 6.520, b = 3.632, c = 4.994 Å), and is 8.2 Å thick, with its lowest 56% of atoms held and Si outermost. In rev-vdW-DF2 it had the lowest surface energy of 38 endings of 9 low-index faces that aren't polar, each in its smallest cell, at chemical potentials midway between those of the film's equilibria with its two neighbouring solids. In rev-vdW-DF2's tests of this slab with Cl, CO and an adatom, a finer k-mesh than the energies' moved an energy of adsorption by up to 0.005 eV (0.3%), a wider cell (where the site was the same) by 0.006 eV (0.4%), and more held layers by 0.03 eV (1.6%), where the percentages are of those energies' mean size.", "method": "Plane-wave PAW DFT. rev-vdW-DF2 made the structures and vibrations, from starts that learned potentials proposed, and r²SCAN+rVV10, optB88-vdW and RPBE are single points on those structures. optB88-vdW is close kin to rev-vdW-DF2, so their agreement shows little, and RPBE has no dispersion, so it binds large fragments too weakly. A star marks what is adsorbed. Each fragment is alone in its cell on a clean face, where a film that grows is crowded and rough. Energies are electronic, with no zero-point energy unless they say so. The slab is Ti32Si32, with its lowest 36 atoms held, in a cell of 0.97 nm² by 25 Å, with a dipole correction. Its k-mesh is 2×2 shifted for structures and 3×3 shifted for energies, which are extrapolated from a Gaussian smearing of 0.2 eV. Each energy had a search for lower electronic states. rev-vdW-DF2's also tested for a magnet, and the other methods have spin only where it found one. Free molecules and solids were relaxed in rev-vdW-DF2 too, in cells and meshes of their own, and each method has one cutoff for them and the slab. Atoms count as bonded within 1.22 times the sum of their covalent radii plus 0.1 Å, and hollows of different stacking aren't told apart. Wavenumbers are with the slab held still, so by the reduced mass the stretch of a bond to one of its atoms is too low, by up to about half where that atom is much the lighter.", "search": "The learned potential PET-MAD relaxed 112 starts, which were made by docking it at random sites. It then tried 64 changes to the lowest. Another learned potential relaxed 144 more starts. DFT relaxed 5 of the proposed structures.", "known_errors": ["Against 9 binding energies of H, O and small molecules on Ru, Rh and Ir, derived from measurements, the mean absolute error was 0.33 eV (29% of the mean size) in rev-vdW-DF2, 0.49 (43%) in r²SCAN+rVV10, 0.33 (29%) in optB88-vdW and 0.29 (25%) in RPBE. In rev-vdW-DF2, all of them were too strong. RPBE's error is mostly that of NH₃ and two alkanes, which it binds too weakly or not at all. In rev-vdW-DF2, 7 differences between them of over 0.2 eV (0.61 on average) were 25% off, and 100% had the right sign. So rev-vdW-DF2 missed our pass mark (0.2 eV and 25%, with differences under 50% off and 85% right in sign). Trends between faces are barely tested. No measured case had a halogen, a precursor or a large ligand, or was on Mo or a compound.", "A random 75 early fragments were searched again, about three times as hard and from another seed. In rev-vdW-DF2 that found a state over 0.1 eV lower (3% of a mean formation energy) in 6 of them, by at most 0.8 eV. The larger ones among them had had about 50 to 65 starts on PET-MAD, where later ones have 112."], "formation_energy_eV": {"reaction": "3 CH4(g) → CH3CH2CH2* + 2.5 H2(g)", "rev-vdW-DF2": 1.56, "r²SCAN+rVV10": 1.76, "optB88-vdW": 1.59, "RPBE": 2.74, "range": "1.18 eV, 62% of their mean size (0.20 eV without RPBE)", "signs": "agree"}, "in_rev-vdW-DF2": {"bonded": "C to 1 Si and 2 Ti; H to 1 Ti (×2); C to 1 Ti", "bonds_to_the_slab_Å": {"C1–Si(s)": [2.08], "C1–Ti(s)": [2.49, 2.58], "H3–Ti(s)": [2.09], "C4–Ti(s)": [2.54], "H6–Ti(s)": [2.01]}, "own_bonds_Å": {"C1–C4": 1.54, "C4–C7": 1.53}, "bader_charge_e": -0.63, "bader_charges_e": {"C1": -0.65, "C4": -0.01, "C7": 0.04}, "work_function_eV": {"clean": 4.59, "with_it": 3.8}, "d_band_centre_of_the_bonded_atoms_when_clean_eV": 1.05, "largest_move_of_a_slab_atom_Å": 0.16, "wavenumbers_cm-1": "70 84 126 204 230 242 306 492 623 732 871 984 1012 1038 1141 1208 1268 1341 1360 1384 1436 1442 1509 2562 2609 2909 2940 2967 3009 3017", "poses_and_their_eV_above_it_on_the_structures_mesh": [["C to 1 Si and 2 Ti; H to 1 Ti (×2); C to 1 Ti", 0.0], ["C to 1 Si and 1 Ti; H to 1 Ti", 0.0], ["C to 1 Si and 1 Ti; H to 1 Ti", 0.02]], "structure_Å": "C1 0.00 0.00 1.32; H2 0.66 0.59 1.98; H3 0.57 -0.98 1.24; C4 -1.30 -0.22 2.11; H5 -1.57 0.72 2.62; H6 -2.22 -0.51 1.52; C7 -1.16 -1.37 3.12; H8 -0.35 -1.16 3.83; H9 -0.94 -2.31 2.59; H10 -2.09 -1.50 3.69; Ti(s) 0.91 -1.12 -0.82; Ti(s) -1.86 0.15 -0.34; Si(s) 0.24 1.55 -0.05"}, "run_times": ["a search for a fragment's poses with the learned potential PET-MAD (74 atoms): 451 s on 16 vCPUs (AMD EPYC).", "relaxations with a learned potential, and not DFT (74 atoms): 20 s on one shared H100.", "rev-vdW-DF2 relaxation of a slab, 6 runs (64 to 74 atoms): 52 to 205 s each on 16 vCPUs (AMD EPYC, Intel Xeon).", "rev-vdW-DF2 single point on a slab, with a search for lower electronic states, 4 runs (64 to 74 atoms): 60 to 328 s each on 16 vCPUs (AMD EPYC, Intel Xeon).", "r²SCAN+rVV10 single point on a slab, with a search for lower electronic states, 2 runs (64 to 74 atoms): 97 to 346 s each on 16 vCPUs (AMD EPYC, Intel Xeon).", "optB88-vdW single point on a slab, with a search for lower electronic states, 2 runs (64 to 74 atoms): 72 s each on 16 vCPUs (Intel Xeon).", "RPBE single point on a slab, with a search for lower electronic states, 2 runs (64 to 74 atoms): 26 to 32 s each on 16 vCPUs (AMD EPYC, Intel Xeon).", "rev-vdW-DF2 force constants of an adsorbate by finite differences in the DFT code, 2 runs (74 atoms): 331 to 501 s each on 16 vCPUs (AMD EPYC, Intel Xeon)."]}